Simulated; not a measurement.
{"formula": "La2BiAsO6", "space_group": "Cmc2_1", "property": "relaxed structure and formation energy", "method": {"name": "r²SCAN", "program": "dft", "known_error": "On oxides and halides in our tests, it missed measured formation enthalpies by 0.07 eV per atom and volumes by 1% on average. Its competing phases and elements may have used any of our builds. Put on one zero, their energies agreed within 0.13 meV per atom in nine of ten, but about one magnetic run in fifty ended in another state."}, "notes": ["A learned potential took the relaxation's first steps, and DFT finished it. No distortion of lower symmetry was looked for, except any that an order of spins or orbitals brings, so the crystal may be unstable against one.", "The values with spin–orbit coupling rest on a further run, with no atom moved. All the others leave it out. In our tests on four compounds of Pb, formation energies lay 0.12 eV per atom below measured enthalpies on average without the coupling, and 0.03 below with it.", "The hull is built from a list of measured and predicted phases of these elements, in the same method. Most of those were relaxed by a learned potential and then loosely by DFT, which in a few left the potential's cell as it was.", "Without spin–orbit coupling, which lowers free atoms of Tl, Pb, Bi and Po, the cohesive energy is too high.", "A label such as O1 counts that element's sites, in the structure's order.", "Our list of phases has no other structure of this formula, so none was compared.", "With spin–orbit coupling a gap in r²SCAN is usually too narrow, so it needn't be nearer the real one than the gap without."], "values": {"formation_energy_eV_per_atom": -2.501, "energy_above_hull_meV_per_atom": 114, "cohesive_energy_eV_per_atom": 5.51, "band_gap_eV": 2.76, "gap_is_direct": false, "least_direct_gap_eV": 2.95, "density_g_per_cm3": 6.48, "volume_Å3_per_atom": 16.85, "magnetic_order": "none", "formation_energy_with_spin_orbit_eV_per_atom": -2.458, "band_gap_with_spin_orbit_eV": 2.59, "least_direct_gap_with_spin_orbit_eV": 2.78, "dimensions_of_bonding": 3, "is_polar": true, "nearest_neighbours_Å": {"As–O": 1.79, "Bi–O": 2.12, "La–O": 2.39}, "neighbours": {"La": "7 O (6 at 2.39 to 2.62 and 1 at 3.02 Å)", "Bi": "7 O (3 at 2.12 to 2.19 and 4 at 2.81 to 3.00 Å) [BiO₃ trigonal pyramid]", "As": "3 O (2 at 1.79 and 1 at 1.82 Å) [AsO₃ trigonal pyramid]", "O1": "1 As at 1.82 Å and 4 La (2 at 2.58 and 2 at 3.02 Å)", "O2": "1 Bi at 2.12 Å and 2 La at 2.39 Å", "O3": "1 As at 1.79 Å, 2 La at 2.41 and 2.62 Å and 1 Bi at 3.00 Å", "O4": "2 Bi at 2.19 and 2.81 Å and 2 La at 2.39 and 2.44 Å"}, "shortest_distances_of_other_pairs_Å": {"La–As": 3.37, "La–Bi": 3.72, "La–La": 3.74, "Bi–Bi": 3.85}, "lowest_mixture_of_other_formulas": [{"formula": "La3O3(AsO4)", "space_group": "C2/m", "share_of_atoms": 0.44, "formation_energy_eV_per_atom": -3.129, "structure_is_by_analogy": true}, {"formula": "LaAsO4", "space_group": "P2_1/c", "share_of_atoms": 0.36, "formation_energy_eV_per_atom": -2.608, "structure_is_from": "the Materials Project"}, {"formula": "La3Bi5O12", "space_group": "I-43m", "share_of_atoms": 0.133, "formation_energy_eV_per_atom": -2.251, "structure_is_by_analogy": true}, {"formula": "Bi", "share_of_atoms": 0.067}], "energy_above_that_mixture_meV_per_atom": 114}, "structure": {"cell": {"a": 9.346, "b": 11.595, "c": 6.22}, "sites": [["La", "8b", 0.2, 0.1126, 0], ["Bi", "4a", 0, 0.4023, 0.004], ["As", "4a", 0, 0.17, 0.4378], ["O", "4a", 0, 0.0457, 0.2578], ["O", "4a", 0, 0.2281, 0.8979], ["O", "8b", 0.1458, 0.2492, 0.3253], ["O", "8b", 0.1681, 0.4697, 0.7921]], "relaxed_in": "r²SCAN", "before_relaxation": {"source": "a calculated one from the Open Quantum Materials Database", "space_group": "Cmc2_1", "cell": {"a": 9.256, "b": 11.663, "c": 6.003}, "sites": [["La", "8b", 0.1985, 0.1136, 0], ["Bi", "4a", 0, 0.4037, 0.0178], ["As", "4a", 0, 0.1643, 0.4566], ["O", "4a", 0, 0.0404, 0.2594], ["O", "4a", 0, 0.2295, 0.891], ["O", "8b", 0.1485, 0.2448, 0.337], ["O", "8b", 0.1655, 0.4766, 0.7865]]}}, "notes_on_the_results": {"notes": ["Through its 7 O, La shares a face with 1 La, edges with 2 La, 3 Bi and 1 As, and corners with 4 La, 1 Bi and 2 As. Through its 7 O, Bi shares edges with 6 La, 2 Bi and 1 As, and corners with 2 La. Through its 3 O, As shares edges with 2 La and 1 Bi, and corners with 4 La.", "The formation energy is relative to double hcp La, rhombohedral Bi, black As (not its usual form) and O₂ molecules.", "No moments survive from a start with parallel spins.", "The band gap is indirect, from Γ to the zone-boundary point k = (0, 1, 0). The least direct gap lies at the zone-boundary point k = (0, 1, 0). Here k is in the reciprocal axes of the conventional cell.", "Without spin–orbit coupling, a wide gap in r²SCAN of an oxide of Bi is typically within about 10% of the measured edge of absorption."]}, "run_times": {"relaxation_and_ground_state": ["The learned potential PET-MAD, first guess at the structure, which DFT may not use (20 atoms): 13 s on 4 vCPUs (AMD EPYC).", "r²SCAN single point, 3 runs (20 atoms): from 14 s (24 k-points) to 35 s (36 k-points, spin-polarised) on 4 vCPUs (AMD EPYC), summing to 82 s.", "r²SCAN relaxation (20 atoms, 36 k-points, 8 steps): 14 s on 16 vCPUs (AMD EPYC).", "r²SCAN single point with band energies (20 atoms, 36 k-points, bands at 55 k-points): 16 s on 16 vCPUs (AMD EPYC).", "r²SCAN single point with band energies (20 atoms, 36 k-points, bands at 8 k-points): 19 s on 4 vCPUs (AMD EPYC).", "r²SCAN+SOC single point with band energies, 2 runs (20 atoms, 24 k-points): 24 s (bands at 13 k-points) and 25 s (with a search for the band edges over many further k-points) on 16 vCPUs (AMD EPYC).", "Together these used 29 vCPU-minutes."]}}